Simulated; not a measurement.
{"formula": "RhPt5Sn2", "space_group": "Pbam", "property": "plasma frequency and Fermi velocity", "method": {"name": "r²SCAN", "program": "The DFT code and BoltzTraP2 26.3.1", "known_error": "In our tests on 28 metals, its plasma frequencies missed the measured ones by 13% in the median and were mostly too high, most of all in the magnets Fe and FeSn, at 1.7 and 2.6 times the measured."}, "notes": ["BoltzTraP2 interpolated the bands from 368 irreducible k-points. The sums over the Fermi surface are at 300 K, without spin–orbit coupling. The plasma frequency is Drude's, unscreened. All electrons are taken to have one mean free path λ, which isn't calculated. Correlations that make electrons heavier are left out."], "values": {"plasma_frequency_eV": 2.32, "rms_fermi_velocity_1e5_m_per_s": 2.49, "resistivity_times_mean_free_path_1e-16_ohm_m2": 24.5, "lowest_plasma_frequency_eV": 2.3, "highest_plasma_frequency_eV": 2.35, "resistivity_times_mean_free_path_along_best_axis_1e-16_ohm_m2": 23.6, "resistivity_times_mean_free_path_along_worst_axis_1e-16_ohm_m2": 25.4}, "structure": {"cell": {"a": 5.678, "b": 11.357, "c": 3.986}, "sites": [["Rh", "2a", 0, 0, 0], ["Pt", "2c", 0, 0.5, 0], ["Pt", "4g", 0.0065, 0.2505, 0], ["Pt", "4h", 0.2469, 0.6256, 0.5], ["Sn", "4h", 0.2402, 0.8787, 0.5]], "relaxed_in": "r²SCAN", "starting_structure": "a calculated one from the Open Quantum Materials Database"}, "ground_state": {"method": "r²SCAN", "program": "dft", "energy_above_hull_meV_per_atom": 0, "magnetic_order": "none"}, "notes_on_the_results": {"notes": ["The plasma frequency is 2.35 eV along a, 2.30 along c and 2.30 along b, with a root mean square of 2.32. On their own k-mesh, these sums have 0.53 states per eV and atom at the Fermi level.", "The resistivity times λ is 23.6 × 10⁻¹⁶ Ω m² along a, 24.4 along b and 25.4 along c, with a harmonic mean of 24.5."]}, "run_times": {"this_property": ["r²SCAN single point with band energies, 5 runs (16 atoms, 180 k-points): from 11 s (bands at 64 k-points) to 40 s (bands at 320 k-points) on 16 vCPUs (AMD EPYC), summing to 2.4 min.", "BoltzTraP2, band interpolation and Boltzmann transport, 3 runs (16 atoms, 9 bands): from 3 s (64 irreducible k-points) to 3 s (368 irreducible k-points) on 4 vCPUs (Intel Xeon), summing to 9 s.", "Together these used 39 vCPU-minutes."]}}